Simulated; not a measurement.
{"formula": "InAlTe2", "space_group": "I-42d", "property": "phonon spectrum", "method": {"name": "harmonic phonons by finite displacements in r²SCAN+rVV10", "program": "Our DFT code for the forces and phonopy 4.13 for the interpolation, with our own scripts for the force constants and sums", "known_error": "In our tests of r²SCAN, 11 of 136 crystals with a measured structure had an imaginary mode, and in 7 crystals whose lowest mode was at 20i to 73i cm⁻¹, VASP's lay within 9 cm⁻¹ of it."}, "notes": ["The force constants are from frozen waves at 4 distinct wavevectors, on a superlattice that is at least 14 Å across.", "The LO–TO splitting is from Born charges and ε∞ found by perturbation theory in our DFT code with r²SCAN.", "The optical frequencies at Γ are without the shift of the longitudinal modes.", "The zone's boundary is listed only where a wave doubles the cell.", "The dispersion's lines are in the reciprocal axes of the conventional cell, and run from Γ up to the wave that doubles the primitive cell. A point with * is interpolated, which is least sure for the lowest branches, and can make a real mode imaginary. At ζ = 0 the longitudinal modes have their shift for that direction.", "A negative frequency is an imaginary one.", "Wavevectors q are in the reciprocal axes of the conventional cell.", "The values leave out spin–orbit coupling.", "The remaining notes are on the crystal's structure and ground state.", "The gap in r²SCAN+rVV10 is typically 20 to 30% too narrow, by our tests."], "caution": "Some of these results are doubtful; see the notes after them.", "values": {"has_imaginary_modes": true, "most_imaginary_frequency_cm-1": -29, "most_imaginary_at": "q = (0, 0, 1)", "highest_frequency_cm-1": 347, "optical_frequencies_at_gamma_cm-1": [30, 31, 36, 36, 44, 54, 54, 58, 58, 80, 98, 98, 104, 111, 151, 233, 254, 309, 309, 331, 331], "highest_longitudinal_frequency_at_gamma_cm-1": 346, "frequencies_at_zone_boundary_cm-1": {"q = (0, 0, 1)": [-29, -29, -2, -2, 48, 48, 53, 53, 61, 61, 69, 69, 84, 84, 100, 100, 138, 138, 248, 248, 306, 306, 347, 347], "q = (1/2, 0, 1/2)": [-17, -6, 27, 30, 36, 40, 47, 54, 58, 63, 67, 74, 81, 89, 98, 109, 123, 144, 236, 244, 309, 324, 330, 344], "q = (1/2, 1/2, 0)": [15, 15, 17, 17, 39, 39, 54, 54, 57, 57, 62, 62, 85, 85, 101, 101, 137, 137, 249, 249, 323, 323, 331, 331]}, "dispersion_cm-1": {"(ζ, 0, 0)": {"ζ = 0": [0, 0, 0, 30, 31, 36, 37, 44, 54, 58, 58, 73, 80, 98, 103, 104, 111, 151, 233, 254, 309, 316, 331, 346], "ζ = 1/4*": [-22, 12, 23, 32, 35, 40, 45, 46, 55, 57, 59, 67, 79, 97, 99, 110, 113, 148, 236, 254, 309, 322, 328, 346], "ζ = 1/2*": [-26, -12, 14, 23, 42, 45, 52, 55, 60, 61, 61, 70, 74, 94, 95, 105, 126, 142, 242, 252, 308, 320, 333, 346], "ζ = 3/4*": [-25, -21, -15, 8, 43, 49, 50, 55, 61, 64, 67, 69, 86, 87, 95, 101, 135, 139, 247, 250, 306, 310, 343, 347], "ζ = 1": [-29, -29, -2, -2, 48, 48, 53, 53, 61, 61, 69, 69, 84, 84, 100, 100, 138, 138, 248, 248, 306, 306, 347, 347]}, "(ζ, ζ, 0)": {"ζ = 0": [0, 0, 0, 30, 31, 36, 37, 44, 54, 58, 58, 73, 80, 98, 103, 104, 111, 151, 233, 254, 309, 316, 331, 346], "ζ = 1/12*": [-8, 8, 13, 29, 34, 38, 38, 45, 55, 58, 58, 70, 80, 98, 102, 107, 111, 151, 233, 254, 310, 317, 331, 346], "ζ = 1/8*": [-8, 12, 16, 27, 37, 37, 39, 46, 55, 58, 58, 67, 80, 98, 101, 110, 110, 150, 234, 254, 310, 317, 331, 345], "ζ = 1/4*": [7, 18, 24, 24, 32, 40, 51, 51, 55, 57, 58, 60, 79, 95, 100, 108, 119, 146, 239, 253, 314, 320, 331, 340], "ζ = 3/8*": [12, 13, 22, 25, 35, 40, 53, 53, 56, 57, 59, 62, 81, 90, 100, 104, 129, 142, 244, 252, 319, 323, 331, 334], "ζ = 1/2": [15, 15, 17, 17, 39, 39, 54, 54, 57, 57, 62, 62, 85, 85, 101, 101, 137, 137, 249, 249, 323, 323, 331, 331]}, "(0, 0, ζ)": {"ζ = 0": [0, 0, 0, 31, 36, 36, 44, 45, 54, 54, 58, 58, 87, 98, 98, 104, 111, 151, 244, 254, 309, 309, 331, 331], "ζ = 1/4*": [6, 6, 19, 26, 35, 35, 45, 47, 56, 56, 60, 60, 89, 98, 98, 108, 111, 152, 241, 249, 309, 309, 334, 334], "ζ = 1/2*": [-6, -6, 16, 29, 34, 34, 47, 52, 57, 57, 64, 64, 88, 99, 99, 106, 118, 150, 238, 244, 308, 308, 340, 340], "ζ = 3/4*": [-23, -23, -5, 21, 42, 42, 55, 55, 56, 57, 67, 67, 83, 95, 100, 100, 130, 145, 243, 246, 306, 306, 346, 346], "ζ = 1": [-29, -29, -2, -2, 48, 48, 53, 53, 61, 61, 69, 69, 84, 84, 100, 100, 138, 138, 248, 248, 306, 306, 347, 347]}}, "density_of_states": {"bin_width_cm-1": 20, "percent_of_modes": [5, 10, 17, 13, 11, 6, 4, 4, 0, 0, 0, 2, 6, 0, 0, 6, 7, 3], "percent_imaginary": 6.2}, "mean_frequency_cm-1": null, "zero_point_energy_meV_per_atom": null, "vibrational_entropy_J_per_K_mol_atoms": null, "isochoric_heat_capacity_J_per_K_mol_atoms": null}, "structure": {"cell": {"a": 7.775, "c": 8.699}, "sites": [["In", "4a", 0, 0, 0], ["Al", "4b", 0, 0, 0.5], ["Te", "8d", 0.322, 0.25, 0.125]], "relaxed_in": "r²SCAN+rVV10", "starting_structure": "a calculated one from the Alexandria database"}, "ground_state": {"method": "r²SCAN+rVV10", "program": "our DFT code", "energy_above_hull_meV_per_atom": 93, "magnetic_order": "none"}, "notes_on_the_results": {"notes": ["There are imaginary modes at 2 of the 4 wavevectors that were calculated. The lowest calculated mode is 29i cm⁻¹ at the zone-boundary point q = (0, 0, 1). It has 62% of its kinetic energy on Te and 37% on In. In moves furthest. So the crystal would distort at 0 K, unless zero-point motion prevents it. Heat can make such a structure stable, which harmonic phonons can't show.", "The sums over the modes don't count as values, since they need every mode to be real. With every imaginary mode, which is 6.2% of all, taken as a real one of the same size, the sums over the zone give a mean frequency of 123 cm⁻¹, a zero-point energy of 22.8 meV per atom, and at 298 K an entropy of 49.8 and a heat capacity of 23.8 J/(K·mol of atoms). The lowest gap in the spectrum runs from 152 to 233 cm⁻¹.", "The remaining notes are on the crystal's structure and ground state.", "The crystal lies 93 meV per atom above another structure of this formula, one from Alexandria in space group I4/mcm."]}, "run_times": {"this_property": ["Our DFT code, r²SCAN+rVV10 single point (8 atoms, 128 k-points): 24 s on 4 vCPUs (Intel Xeon).", "Our DFT code, r²SCAN+rVV10 single point, 30 runs: from 8 s (8 atoms, 128 k-points) to 53 s (16 atoms, 64 k-points) on 16 vCPUs, summing to 11 min.", "Our DFT code, r²SCAN DFPT permittivity and Born charges with their ground state (8 atoms, 75 k-points, further k-points of its own for the field's response): 26 s on 16 vCPUs (Intel Xeon).", "phonopy, phonon spectrum and thermal properties from given force constants (8 atoms): 2 s on 4 vCPUs (Intel Xeon).", "phonopy, phonon density of states from given force constants (8 atoms): 1 s on 4 vCPUs (Intel Xeon).", "phonopy, phonon dispersion from given force constants (8 atoms): 1 s on 4 vCPUs (Intel Xeon).", "Together these used 3.0 vCPU-hours."]}}